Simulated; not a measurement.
{"formula": "V7Ir", "space_group": "I4/mmm", "property": "plasma frequency and Fermi velocity", "method": {"name": "r²SCAN", "program": "The DFT code and BoltzTraP2 26.3.1", "known_error": "In our tests on 28 metals, its plasma frequencies missed the measured ones by 13% in the median and were mostly too high, most of all in the magnets Fe and FeSn, at 1.7 and 2.6 times the measured."}, "notes": ["BoltzTraP2 interpolated the bands from 525 irreducible k-points. The sums over the Fermi surface are at 300 K, without spin–orbit coupling. The plasma frequency is Drude's, unscreened. All electrons are taken to have one mean free path λ, which isn't calculated. Correlations that make electrons heavier are left out."], "structure": {"cell": {"a": 4.209, "c": 11.919}, "sites": [["V", "2a", 0, 0, 0], ["V", "4e", 0, 0, 0.2461], ["V", "8g", 0, 0.5, 0.1265], ["Ir", "2b", 0, 0, 0.5]], "relaxed_in": "r²SCAN", "starting_structure": "a calculated one from the Alexandria database"}, "values": {"plasma_frequency_eV": 5.09, "rms_fermi_velocity_1e5_m_per_s": 3.8, "resistivity_times_mean_free_path_1e-16_ohm_m2": 7.99, "lowest_plasma_frequency_eV": 4.01, "highest_plasma_frequency_eV": 5.55, "resistivity_times_mean_free_path_along_best_axis_1e-16_ohm_m2": 6.74, "resistivity_times_mean_free_path_along_worst_axis_1e-16_ohm_m2": 12.7}, "ground_state": {"method": "r²SCAN", "program": "dft", "energy_above_hull_meV_per_atom": 0, "magnetic_order": "none"}, "notes_on_the_results": {"notes": ["The plasma frequency is 5.55 eV in the ab plane and 4.01 along c, with a root mean square of 5.09.", "The resistivity times λ is 6.74 × 10⁻¹⁶ Ω m² in the ab plane and 12.7 along c, with a harmonic mean of 7.99."]}, "run_times": {"this_property": ["r²SCAN single point with band energies, 2 runs (8 atoms, 400 k-points): 9 s (bands at 87 k-points) and 10 s (bands at 180 k-points) on 4 vCPUs (AMD EPYC).", "r²SCAN single point with band energies, 3 runs (8 atoms, 400 k-points): from 8 s (bands at 320 k-points) to 10 s (bands at 525 k-points) on 16 vCPUs (AMD EPYC), summing to 26 s.", "BoltzTraP2, band interpolation and Boltzmann transport, 3 runs (8 atoms, 8 bands): from 6 s (180 irreducible k-points) to 10 s (525 irreducible k-points) on 4 vCPUs (AMD EPYC), summing to 23 s.", "Together these used 9.7 vCPU-minutes."]}}